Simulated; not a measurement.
{"formula": "SrTaAsO6", "space_group": "P312", "property": "phonon spectrum", "method": {"name": "harmonic phonons by finite displacements in r²SCAN", "program": "The DFT code for the forces and phonopy 4.13 for the dynamical matrices, with our own scripts for the force constants, their interpolation and the sums", "known_error": "In our tests of r²SCAN on insulators without moments, the highest optical frequency at Γ, without any longitudinal shift, was typically 1.3% from the measured one (91 crystals) and the entropy at 298 K 1.2% (62), with nine in ten within about 6 and 4%, but one soft polar mode was 30% too low. Those tests had phonopy's usual interpolation, and not this one, which hasn't been tested against measurement. It's least sure for the softest sound waves, which it can make too stiff or too soft, and so for the displacements, above all in layers, chains or molecules."}, "notes": ["The force constants are from frozen waves at 4 distinct wavevectors, on a superlattice that is at least 10 Å across.", "The LO–TO splitting is from Born charges and ε∞ found by perturbation theory with r²SCAN.", "The sums over the modes are given whether or not the crystal survives to each temperature, and leave out anharmonicity and thermal expansion.", "An instability between the calculated wavevectors could be missed, as could a weak one to a uniform strain.", "The Debye temperature is that of a Debye spectrum with the same mean frequency, and can lie far from the usual one, which rests on the sound waves.", "The values leave out spin–orbit coupling.", "The remaining notes are on the crystal's structure and ground state.", "In a wide-gap oxide of Ti, V, Nb, Ta, Mo or W, the gap in r²SCAN is typically 0 to 15% below the measured edge of absorption, by our tests."], "values": {"has_imaginary_modes": false, "highest_frequency_cm-1": 771, "optical_frequencies_at_gamma_cm-1": [78, 124, 124, 145, 222, 222, 269, 269, 270, 321, 361, 361, 473, 473, 483, 483, 547, 575, 575, 618, 669, 669, 672, 768], "frequencies_at_zone_boundary_cm-1": {"L": [33, 63, 112, 122, 130, 149, 180, 200, 228, 263, 272, 285, 304, 354, 405, 465, 485, 512, 547, 562, 564, 623, 650, 652, 689, 692, 766], "M": [54, 68, 104, 105, 132, 149, 188, 198, 233, 254, 277, 297, 310, 346, 394, 461, 491, 497, 531, 548, 588, 635, 645, 669, 671, 715, 771], "A": [60, 60, 83, 107, 107, 114, 189, 209, 209, 271, 271, 275, 307, 363, 363, 483, 483, 490, 490, 576, 576, 578, 662, 662, 672, 710, 766]}, "dispersion_cm-1": {"(ζ, 0, 0)": {"ζ = 0": [0, 0, 0, 78, 124, 131, 145, 222, 224, 269, 270, 300, 321, 361, 388, 473, 483, 483, 547, 573, 575, 618, 663, 669, 672, 721, 768], "ζ = 1/4*": [41, 59, 86, 113, 124, 126, 143, 214, 234, 262, 286, 295, 312, 356, 391, 465, 485, 488, 541, 561, 578, 629, 655, 670, 670, 718, 770], "ζ = 1/2": [54, 68, 104, 105, 132, 149, 188, 198, 233, 254, 277, 297, 310, 346, 394, 461, 491, 497, 531, 548, 588, 635, 645, 669, 671, 715, 771]}, "(ζ, ζ, 0)": {"ζ = 0": [0, 0, 0, 78, 124, 131, 145, 222, 224, 269, 270, 300, 321, 361, 388, 473, 483, 483, 547, 573, 575, 618, 663, 669, 672, 721, 768], "ζ = 1/3*": [72, 89, 111, 122, 124, 142, 195, 211, 218, 244, 287, 290, 319, 341, 394, 478, 490, 494, 526, 540, 597, 632, 642, 656, 686, 713, 767], "ζ = 1/2": [54, 68, 104, 105, 132, 149, 188, 198, 233, 254, 277, 297, 310, 346, 394, 461, 491, 497, 531, 548, 588, 635, 645, 669, 671, 715, 771]}, "(0, 0, ζ)": {"ζ = 0": [0, 0, 0, 95, 124, 124, 187, 222, 222, 269, 269, 276, 321, 361, 361, 473, 473, 483, 483, 575, 575, 576, 669, 669, 672, 710, 768], "ζ = 1/4*": [40, 40, 62, 101, 116, 118, 189, 212, 219, 268, 272, 274, 315, 360, 364, 478, 482, 484, 486, 575, 576, 577, 665, 666, 672, 710, 767], "ζ = 1/2": [60, 60, 83, 107, 107, 114, 189, 209, 209, 271, 271, 275, 307, 363, 363, 483, 483, 490, 490, 576, 576, 578, 662, 662, 672, 710, 766]}}, "density_of_states": {"bin_width_cm-1": 40, "percent_of_modes": [0, 6, 9, 8, 3, 7, 6, 9, 3, 3, 1, 4, 8, 6, 5, 3, 9, 5, 0, 4]}, "mean_frequency_cm-1": 381, "mean_frequency_by_element_cm-1": {"Sr": 126, "Ta": 170, "As": 303, "O": 472}, "debye_temperature_of_the_mean_frequency_K": 731, "widest_gap_cm-1": 55, "branch_groups": [{"branches": 13, "range_cm-1": [0, 321], "kinetic_energy_percent": {"O": 42, "Sr": 23, "Ta": 21, "As": 14}}, {"branches": 2, "range_cm-1": [341, 406], "kinetic_energy_percent": {"O": 69, "As": 28}}, {"branches": 11, "range_cm-1": [461, 721], "kinetic_energy_percent": {"O": 92}}, {"branches": 1, "range_cm-1": [763, 771], "kinetic_energy_percent": {"O": 98}}], "zero_point_energy_meV_per_atom": 70.9, "vibrational_free_energy_meV_per_atom": {"50 K": 71, "100 K": 69, "200 K": 59, "298 K": 43, "600 K": -43, "1000 K": -211}, "vibrational_entropy_J_per_K_mol_atoms": {"50 K": 1.8, "100 K": 5.5, "200 K": 12.9, "298 K": 19.5, "600 K": 34.1, "1000 K": 46.1}, "isochoric_heat_capacity_J_per_K_mol_atoms": {"50 K": 3.4, "100 K": 7.6, "200 K": 14.3, "298 K": 18.4, "600 K": 22.8, "1000 K": 24.1}, "isochoric_specific_heat_at_298_K_J_per_g_K": 0.376, "mean_on_site_force_constant_N_per_m": {"Sr": 97, "Ta": 532, "As": 536, "O": 244}, "rms_displacement_along_one_axis_at_298_K_Å": {"Sr": 0.091, "Ta": 0.077, "As": 0.068, "O": 0.087}, "rms_displacement_along_one_axis_at_0_K_Å": {"Sr": 0.042, "Ta": 0.031, "As": 0.034, "O": 0.055}, "rms_displacement_by_axis_at_298_K_Å": {"Sr": {"c": 0.075, "perpendicular to c": 0.098}, "Ta": {"c": 0.1, "perpendicular to c": 0.061}, "As": {"c": 0.08, "perpendicular to c": 0.062}, "O": {"c": 0.092, "perpendicular to c": 0.084}}}, "structure": {"cell": {"a": 5.128, "c": 5.345}, "sites": [["Sr", "1a", 0, 0, 0], ["Ta", "1d", "1/3", "2/3", 0.5], ["As", "1f", "2/3", "1/3", 0.5], ["O", "6l", 0.3939, 0.0208, 0.3023]], "relaxed_in": "r²SCAN", "starting_structure": "a calculated one from the Alexandria database"}, "ground_state": {"method": "r²SCAN", "program": "dft", "energy_above_hull_meV_per_atom": 71, "magnetic_order": "none"}, "notes_on_the_results": {"notes": ["For the interpolation, each force constant, apart from the dipoles' part, which is summed by Ewald's method, is shared among its pair's periodic images, with weights that fall as the seventh power of their distance, and the shares are then adjusted to meet Born and Huang's conditions of rotational invariance and zero stress. That leaves the modes at the superlattice's own wavevectors as they were calculated.", "The optical frequencies at Γ are without the shift of the longitudinal modes, which takes none above the highest.", "The zone's boundary is listed only where a wave doubles the cell. The softest mode there has 47% of its kinetic energy on Ta, 37% on Sr and 12% on O. Sr moves furthest.", "The dispersion's lines are in the reciprocal axes of the conventional cell, and run from Γ up to the wave that doubles the primitive cell. A point with * is interpolated, which is least sure for the lowest branches, and can make a real mode imaginary, or an imaginary one real. At ζ = 0 the longitudinal modes have their shift for that direction."]}, "run_times": {"this_property": ["r²SCAN single point, 13 runs (9 atoms, 192 k-points): 14 to 22 s each on 4 vCPUs (AMD EPYC), summing to 4.5 min.", "r²SCAN single point, 34 runs (18 atoms, 96 k-points): 7 to 14 s each on 16 vCPUs (AMD EPYC), summing to 6.2 min.", "r²SCAN DFPT permittivity and Born charges with their ground state (9 atoms, 81 k-points, further k-points of its own for the field's response): 21 s on 4 vCPUs (AMD EPYC).", "phonopy, phonon spectrum and thermal properties from given force constants (9 atoms): 3 s on 4 vCPUs (Intel Xeon).", "phonopy, phonon spectrum and thermal properties from given force constants (9 atoms): 15 s on 1 vCPU (Intel Xeon).", "phonopy, phonon density of states from given force constants (9 atoms): 6 s on 1 vCPU (Intel Xeon).", "phonopy, phonon dispersion from given force constants (9 atoms): 1 s on 1 vCPU (Intel Xeon).", "Together these used 2.0 vCPU-hours."]}}